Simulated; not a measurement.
{"formula": "Zr2SeS3", "space_group": "C2/m", "property": "lattice thermal conductivity", "of": {"temperature_K": 600}, "method": {"name": "the phonons' Boltzmann equation with three-phonon, four-phonon and isotope scattering, and wave-like tunnelling between branches, on forces from r²SCAN+rVV10", "program": "The DFT code, phono3py 4.13 and FourPhonon 1.3, with our own scripts for the force constants", "known_error": "In our tests near 300 K, some in PBEsol, crystals that were too anharmonic for this method or had imaginary modes came out at 0.3 to 4 times the measured value."}, "notes": ["Se and S are ordered here on sites with like surroundings, over which a real sample may mix them at random. The conductivity is the ordered model's. Scattering by disorder is left out, so the disordered alloy's may be several times lower, above all where it mixes unlike masses.", "An element's sites are numbered in the order in which the structure lists them.", "Wavevectors q are in the reciprocal axes of the conventional cell."], "caution": "Some of these results are doubtful; see the notes after them.", "structure": {"cell": {"a": 16.075, "b": 3.707, "c": 12.832, "beta": 130.54}, "sites": [["Zr", "4i", 0.2457, 0, 0.1206], ["Zr", "4i", 0.2528, 0, 0.626], ["Se", "4i", 0.1209, 0, 0.6865], ["S", "4i", 0.1314, 0, 0.1949], ["S", "4i", 0.3677, 0, 0.0549], ["S", "4i", 0.3662, 0, 0.5518]], "relaxed_in": "r²SCAN+rVV10", "starting_structure": "a calculated one from the Alexandria database"}, "values": {"conductivity_W_per_m_K": null}, "ground_state": {"method": "r²SCAN+rVV10", "program": "dft", "energy_above_hull_meV_per_atom": 10, "magnetic_order": "none"}, "notes_on_the_results": {"notes": ["The conductivity isn't settled, since at 600 K the calculated widths of its phonons are on average 8.3% of their frequencies, and we trust this perturbation theory only up to 8%. The fitted force constants give no imaginary phonon.", "The solution itself came to 3.52 W/(m K), as a mean over directions. That and the figures below may be far off, and count as no values. In our tests, crystals that were too anharmonic mostly came out at 0.4 to 0.9 times their measured conductivities, but CuI at 4 times. The force constants were fitted to the forces in 118 randomly displaced supercells, with Born charges found by perturbation theory with r²SCAN.", "By direction, the solution came to 2.39 W/(m K) along a, 5.17 along b and 4.59 along c, and its principal values are 0.79, 4.59 and 5.17. The lowest lies along the normal to b and c. Across weak bonds the value is the least sure: in three layered crystals, other random supercells moved it by 11 to 24%, and the ratio of the best direction to the worst by up to 37%.", "The heat capacity is 1.67 MJ/(m³ K). In displacements as large as classical thermal motion's, the cubic forces are 25% of the harmonic ones. The strongest bonds set that figure, which says little of a loosely held atom. Over all the modes, most of which carry little heat, the phonons' widths are on average 8.3% of their frequencies. Four-phonon collisions make 15% of the scattering of those that carry the heat.", "Half of the heat is carried by phonons below 40 cm⁻¹, and nine tenths below 116, in a spectrum that reaches 341. Half is carried by free paths of over 31 nm, in modes that hold 0.90% of the heat capacity. Half is carried by phonons that are faster than 3.3 km/s, and half by those that live longer than 12 ps. These medians follow whichever modes still carry the heat, so more scattering can raise them. Those figures are of the mean over directions. In the worst one, half of the heat is carried by modes that hold 0.15% of the heat capacity, and the carriers' velocities have a median component that way of 1.7 km/s, and their lifetimes a median of 23 ps. In the best, those are 0.55%, 3.2 km/s and 8.7 ps.", "By frequency, in steps of 20 cm⁻¹ from zero, the shares of the heat are 13, 38, 15, 6, 12, 7 and 5%, with 4% above 140. By branch, counted from the lowest at each wavevector, the first 6 carry 15, 23, 25, 2, 4 and 5%, and the other 30 together 27%.", "These are the 8 modes with the largest shares of the heat on this mesh of 850 wavevectors, each with its number of equivalent wavevectors, its frequency, speed and lifetime, and their joint share: branch 3 at q = (1/5, 1/17, 0), ×4, 31 cm⁻¹, 5.4 km/s, 34 ps, 3.4%; branch 3 at q = (0, 1/17, 0), ×2, 30 cm⁻¹, 5.6 km/s, 47 ps, 2.9%; branch 3 at q = (1/5, 0, −1/5), ×2, 29 cm⁻¹, 5.5 km/s, 41 ps, 2.4%; branch 2 at q = (1/5, 1/17, 0), ×4, 19 cm⁻¹, 3.3 km/s, 64 ps, 2.3%; branch 3 at q = (0, 0, 1/5), ×2, 30 cm⁻¹, 5.4 km/s, 39 ps, 2.2%; branch 2 at q = (0, 1/17, 0), ×2, 18 cm⁻¹, 3.4 km/s, 84 ps, 1.9%; branch 3 at q = (2/5, 0, −1/5), ×2, 30 cm⁻¹, 5.3 km/s, 40 ps, 1.7%; branch 2 at q = (1/5, 0, −1/5), ×2, 18 cm⁻¹, 3.4 km/s, 75 ps, 1.7%. The modes nearest Γ also stand for the longer waves that the mesh misses, so their shares, and those of the lowest frequencies, depend on the mesh. The four-phonon rates are sampled at random, so the lifetime and share of a mode that is scattered mostly that way can be far off.", "It would be 20% higher without four-phonon scattering, the same with one isotope of each element, and 3% lower by relaxation times, which treat every collision as resisting the flow. Tunnelling between modes gives 8% of it, or 0.29 W/(m K), which is left out of the shares of the heat above. Our own correction for the longest sound waves, which phono3py's mesh samples poorly, gives 10% of the conductivity. In grains of 100 nm, whose walls scatter every phonon, it is 2.42 W/(m K), or 69% as much. That includes 0.29 W/(m K) of tunnelling, which was calculated again with the walls' scattering added to the modes' widths. Of the heat in those grains, tunnelling aside, half is carried below 55 cm⁻¹ and nine tenths below 128, and the lowest three branches carry 48%. With tunnelling, the conductivity within such a grain is 1.65 W/(m K) along a, 3.57 along b and 3.11 along c. Tunnelling isn't calculated again for the mean values without four-phonon scattering and with one isotope of each element, but is held at 0.29 W/(m K).", "By the fitted force constants, the lowest optical mode at Γ is 49 cm⁻¹, with 56% of its kinetic energy on Zr (30% on Zr2 and 26% on Zr1), 28% on S (10% on S3) and 16% on Se; and the lowest mode of the waves that double the cell, at the zone-boundary point q = (1, 0, 0), is 15 cm⁻¹, moving the atoms mostly along c, with 55% of its kinetic energy on Zr (28% on Zr2 and 27% on Zr1), 28% on S (10% on S1) and 17% on Se. Under 40 cm⁻¹ the fit can be off by tens of cm⁻¹, and can hide a weak instability. A mode can be low because its atoms are heavy, so these shares needn't show which atom is held most loosely.", "At 600 K its phonons are strongly damped. Heat then also shifts their frequencies, which is left out, and can change the value by a third or more.", "A separate calculation of its harmonic spectrum, by frozen waves, found no imaginary mode at its own wavevectors.", "The remaining notes are on the crystal's structure and ground state.", "At its size, the gap in r²SCAN+rVV10 is typically 20 to 40% too narrow, by our tests, and can be under half the real one."]}, "run_times": {"this_property": ["Drawing of randomly displaced supercells: 2 s on 4 vCPUs (Intel Xeon).", "r²SCAN+rVV10 single point, 122 runs: from 8 s (48 atoms, 5 k-points) to 38 s (60 atoms, 18 k-points) on 16 vCPUs (AMD EPYC), summing to 31 min.", "r²SCAN DFPT permittivity and Born charges with their ground state (12 atoms, 80 k-points, 320-point k-mesh for the density and further k-points of its own for the field's response): 96 s on 16 vCPUs (AMD EPYC).", "phono3py and FourPhonon, phonon Boltzmann transport with three-phonon scattering and randomly sampled four-phonon processes, after a fit of force constants to given forces (12 atoms, 850 three-phonon q-points): 6.0 min on 16 vCPUs (Intel Xeon).", "Together these used 10 vCPU-hours."]}}